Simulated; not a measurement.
{"formula": "RbAgRuF6", "space_group": "P312", "property": "orbital make-up of the electronic states", "method": {"name": "r²SCAN, with Löwdin's projections of the states", "program": "our DFT code", "known_error": "In our tests on 61 crystals, our DFT code and VASP agreed within 0.05 eV on a centre and 1 point on a share nine times in ten, but another choice of orbitals often changes a share by 10 to 60% of itself, and typically moves a centre by 0.1 eV, or by 0.3 for an early metal's d and 0.7 for a metal's p."}, "notes": ["Our DFT code projects the states on free atoms' orbitals, made orthogonal by Löwdin's method, and our own script averages over energy, so counts and shares are approximate.", "The remaining notes are on the crystal's structure and ground state.", "r²SCAN can choose the wrong magnetic order, or give one to a crystal that really has none."], "caution": "The crystal's structure or ground state is in some doubt; see the notes after the results.", "structure": {"cell": {"a": 6.038, "c": 5.45}, "sites": [["Rb", "1a", 0, 0, 0], ["Ag", "1d", "1/3", "2/3", 0.5], ["Ru", "1f", "2/3", "1/3", 0.5], ["F", "6l", 0.4031, 0.0615, 0.6933]], "relaxed_in": "r²SCAN", "starting_structure": "a calculated one from the Alexandria database"}, "values": {"filled_shells": null, "shares_of_the_band_edges_percent": null}, "ground_state": {"method": "r²SCAN", "program": "our DFT code", "energy_above_hull_meV_per_atom": 33, "magnetic_order": "ferromagnetic", "kind_of_order_is_decided_in_this_method": false}, "notes_on_the_results": {"notes": ["A run for this analysis departs from the ground state's: the gap between the same k-points is 0.12 eV in place of 0.58. So one of the two isn't converged, or they are in different states. For that reason its figures, which follow, don't count as the crystal's values. Filled states per atom, of the shells that this analysis covers, with their centre, and in brackets their mean energies around the 10% and the 90% mark: Rb 4p, 6.0 electrons at −10.04 eV (−10.07 to −9.74); Ag 4d, 9.9 electrons at −1.99 eV (−3.46 to −1.41); Ru 4d, 5.6 electrons at −4.26 eV (−7.42 to −0.37); F 2p, 5.6 electrons at −5.26 eV (−7.03 to −3.61). Energies are from the valence-band top, and states are counted down to −12 eV, or −17 for Rb 4p. A shell may have gaps between its marks, and a little weight in a distant band can pull either one far out. The highest energy at which Rb 4p holds most of the states is −9.97 eV, and the next band begins 2.40 eV above that.", "A run for this analysis departs from the ground state's: the gap between the same k-points is 0.12 eV in place of 0.58. So one of the two isn't converged, or they are in different states. For that reason its figures, which follow, don't count as the crystal's values. States within 0.3 eV of the valence-band top: 74% Ru 4d, 21% F 2p and 5% in other orbitals. The highest filled state itself is 75% Ru 4d, 21% F 2p and 4% in other orbitals. States within 0.3 eV of the conduction-band bottom: 72% Ru 4d, 24% F 2p and 1% Ag 4d. The lowest empty state itself is 72% Ru 4d, 24% F 2p and 2% Ag 4d. The analysis covers only Ag 4d, Ru 4d and F 2p, so any other shell, such as the s of Rb, Ag and Ru, counts among the other orbitals, however large its part. The other spin's edge lies 0.69 eV below the top and 1.81 eV above the bottom. The top and the bottom have the same spin.", "The remaining notes are on the crystal's structure and ground state.", "The magnetic order is undecided, since the lowest states are too close to rank with confidence.", "Without a U, the gap in r²SCAN of a compound with moments on an open d shell can be several times too narrow.", "The ground state leaves out spin–orbit coupling, which is strong on Ru, and can change or remove the moments, and with them the order and any gap."]}, "run_times": {"this_property": ["Our DFT code, r²SCAN single point with density of states, 2 runs (9 atoms, 1,210-point k-mesh for the density of states, spin-polarised): 46 s (6×6×6 k-mesh) and 77 s (8×8×8 k-mesh) on 16 vCPUs (Intel Xeon)."]}}